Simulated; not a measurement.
{"series": "Fluorite oxides with 1 Mg on cation sites, 1 anion vacancy and 1 uncompensated anion vacancy, in a cell of 32 formula units, stress-free", "what_changes": "the host", "about": "These values are gathered from the members' own records, and the series may have further members that aren't given here. A pair of members is compared in the methods that have both. The methods disagree on it if two put it in opposite orders, each by more than any stated margin, and it's otherwise too close to tell if one is within that margin. Signs are counted likewise. A percentage is null where the mean size is within the margin. Agreement between methods doesn't show that they're right.", "quantities": [{"quantity": "the monoclinic (P2₁/c) phase's energy over the polar phase's, in meV per formula unit", "methods_and_checks": ["DFT, from structures that the learned potential PET-MAD proposed. Each semilocal functional has its own relaxations, and any other method is a single point on those of r²SCAN+rVV10. The nearest checks against measurements follow, for r²SCAN+rVV10. The tetragonal phase's energy over the monoclinic's at 0 K, against the heats of that change in hot HfO2 and ZrO2: 28% too high on 2 values (mark 30%); the change is 98% off. This missed our marks. Whether the dopants with which one lab found a high remanent polarisation (Y, La, Sr, Ba, Nd, Sm and Er) favour polar over monoclinic HfO2, at 6.25%, more than those with a low one (Al, Ga, In, Mg, Co and Ni): 42 of 42 pairs go the right way. This met our marks. The order within either group wasn't tested. Which way HfO2's phases move with more Y, Sr, Ba, Mg or Ce, against experiment: 5 of 6 go the right way. This met our marks. The wrong one is Mg's."], "members": [{"member": "Hf0.5Zr0.5O2", "r²SCAN+rVV10": -30.9, "r²SCAN": -47.3, "PBEsol": -47.9, "LDA": -35.2, "HSE06": -58.6}, {"member": "HfO2", "r²SCAN+rVV10": -37.7, "r²SCAN": -54.3, "PBEsol": -53.0, "LDA": -42.0, "HSE06": -62.3}, {"member": "ZrO2", "r²SCAN+rVV10": -27.2, "r²SCAN": -43.1, "PBEsol": -44.3, "LDA": -31.0, "HSE06": -55.5}], "agreement": {"margin": 2.0, "all methods": {"on_each_member's_sign": {"agree": 3, "disagree": 0}, "on_each_pair's_order": {"agree": 3, "disagree": 0}}, "r²SCAN against r²SCAN+rVV10": {"on_each_member's_sign": {"agree": 3, "disagree": 0}, "on_each_pair's_order": {"agree": 3, "disagree": 0}, "mean_difference": -16.3, "mean_absolute_difference_as_percent_of_the_mean_size": 51.0, "mean_absolute_difference_in_changes_between_members_as_percent_of_their_mean_size": 6.7}, "PBEsol against r²SCAN+rVV10": {"on_each_member's_sign": {"agree": 3, "disagree": 0}, "on_each_pair's_order": {"agree": 3, "disagree": 0}, "mean_difference": -16.5, "mean_absolute_difference_as_percent_of_the_mean_size": 51.6, "mean_absolute_difference_in_changes_between_members_as_percent_of_their_mean_size": 17.1}, "LDA against r²SCAN+rVV10": {"on_each_member's_sign": {"agree": 3, "disagree": 0}, "on_each_pair's_order": {"agree": 3, "disagree": 0}, "mean_difference": -4.13, "mean_absolute_difference_as_percent_of_the_mean_size": 12.9, "mean_absolute_difference_in_changes_between_members_as_percent_of_their_mean_size": 4.8}, "HSE06 against r²SCAN+rVV10": {"on_each_member's_sign": {"agree": 3, "disagree": 0}, "on_each_pair's_order": {"agree": 3, "disagree": 0}, "mean_difference": -26.9, "mean_absolute_difference_as_percent_of_the_mean_size": 84.1, "mean_absolute_difference_in_changes_between_members_as_percent_of_their_mean_size": 35.2}}}, {"quantity": "the tetragonal (P4₂/nmc) phase's energy over the polar phase's, in meV per formula unit", "methods_and_checks": ["DFT, from structures that the learned potential PET-MAD proposed. Each semilocal functional has its own relaxations, and any other method is a single point on those of r²SCAN+rVV10. The nearest checks against measurements follow, for r²SCAN+rVV10. The tetragonal phase's energy over the monoclinic's at 0 K, against the heats of that change in hot HfO2 and ZrO2: 28% too high on 2 values (mark 30%); the change is 98% off. This missed our marks. Whether the dopants with which one lab found a high remanent polarisation (Y, La, Sr, Ba, Nd, Sm and Er) favour polar over monoclinic HfO2, at 6.25%, more than those with a low one (Al, Ga, In, Mg, Co and Ni): 42 of 42 pairs go the right way. This met our marks. The order within either group wasn't tested. Which way HfO2's phases move with more Y, Sr, Ba, Mg or Ce, against experiment: 5 of 6 go the right way. This met our marks. The wrong one is Mg's."], "members": [{"member": "Hf0.5Zr0.5O2", "note": "Its own record lists a doubt. In r²SCAN, the tetragonal phase relaxed to a structure nearer to the polar phase.", "r²SCAN+rVV10": 33.1, "PBEsol": 31.3, "LDA": 20.3, "HSE06": 33.9}, {"member": "HfO2", "note": "Its own record lists a doubt. The cell that is listed as tetragonal is so only on average. It has distorted with the cell's own period, and only 69% of the Hf and Zr that could have eight bonds keep them. An undistorted tetragonal phase would lie higher.", "r²SCAN+rVV10": 56.8, "r²SCAN": 52.9, "PBEsol": 52.4, "LDA": 46.0, "HSE06": 53.1}, {"member": "ZrO2", "r²SCAN+rVV10": 11.8, "r²SCAN": 16.5, "PBEsol": 11.5, "LDA": -4.7, "HSE06": 17.4}], "agreement": {"margin": 2.0, "all methods": {"on_each_member's_sign": {"agree": 2, "disagree": 1}, "on_each_pair's_order": {"agree": 3, "disagree": 0}}, "PBEsol against r²SCAN+rVV10": {"on_each_member's_sign": {"agree": 3, "disagree": 0}, "on_each_pair's_order": {"agree": 3, "disagree": 0}, "mean_difference": -2.17, "mean_absolute_difference_as_percent_of_the_mean_size": 6.4, "mean_absolute_difference_in_changes_between_members_as_percent_of_their_mean_size": 9.1}, "LDA against r²SCAN+rVV10": {"on_each_member's_sign": {"agree": 2, "disagree": 1}, "on_each_pair's_order": {"agree": 3, "disagree": 0}, "mean_difference": -13.4, "mean_absolute_difference_as_percent_of_the_mean_size": 39.4, "mean_absolute_difference_in_changes_between_members_as_percent_of_their_mean_size": 12.7}, "HSE06 against r²SCAN+rVV10": {"on_each_member's_sign": {"agree": 3, "disagree": 0}, "on_each_pair's_order": {"agree": 3, "disagree": 0}, "mean_difference": 0.9, "mean_absolute_difference_as_percent_of_the_mean_size": 9.9, "mean_absolute_difference_in_changes_between_members_as_percent_of_their_mean_size": 20.7}, "r²SCAN against r²SCAN+rVV10": {"on_each_member's_sign": {"agree": 2, "disagree": 0}, "on_each_pair's_order": {"agree": 1, "disagree": 0}, "mean_difference": 0.4, "mean_absolute_difference_as_percent_of_the_mean_size": 12.5, "mean_absolute_difference_in_changes_between_members_as_percent_of_their_mean_size": 19.1}}}, {"quantity": "the polar phase's gap, in eV", "methods_and_checks": ["DFT, from structures that the learned potential PET-MAD proposed. Each semilocal functional has its own relaxations, and any other method is a single point on those of r²SCAN+rVV10. The gap counts a defect's level. The nearest checks against measurements follow. The HSE06 gap, against a film of Hf0.5Zr0.5O2: 6% too high on 1 value (mark 10%). This met our marks."], "members": [{"member": "Hf0.5Zr0.5O2", "r²SCAN+rVV10": 1.75, "r²SCAN": 1.74, "PBEsol": 1.41, "LDA": 1.38, "HSE06": 2.4}, {"member": "HfO2", "r²SCAN+rVV10": 2.01, "r²SCAN": 2.07, "PBEsol": 1.73, "LDA": 1.65, "HSE06": 2.71}, {"member": "ZrO2", "r²SCAN+rVV10": 1.73, "r²SCAN": 1.76, "PBEsol": 1.46, "LDA": 1.4, "HSE06": 2.4}], "agreement": {"margin": 0.03, "all methods": {"on_each_member's_sign": {"agree": 3, "disagree": 0}, "on_each_pair's_order": {"agree": 2, "disagree": 0, "too_close_to_tell": 1}}, "r²SCAN against r²SCAN+rVV10": {"on_each_member's_sign": {"agree": 3, "disagree": 0}, "on_each_pair's_order": {"agree": 2, "disagree": 0, "too_close_to_tell": 1}, "mean_difference": 0.0267, "mean_absolute_difference_as_percent_of_the_mean_size": 1.8, "mean_absolute_difference_in_changes_between_members_as_percent_of_their_mean_size": 25.0}, "PBEsol against r²SCAN+rVV10": {"on_each_member's_sign": {"agree": 3, "disagree": 0}, "on_each_pair's_order": {"agree": 2, "disagree": 0, "too_close_to_tell": 1}, "mean_difference": -0.297, "mean_absolute_difference_as_percent_of_the_mean_size": 16.2, "mean_absolute_difference_in_changes_between_members_as_percent_of_their_mean_size": 25.0}, "LDA against r²SCAN+rVV10": {"on_each_member's_sign": {"agree": 3, "disagree": 0}, "on_each_pair's_order": {"agree": 2, "disagree": 0, "too_close_to_tell": 1}, "mean_difference": -0.353, "mean_absolute_difference_as_percent_of_the_mean_size": 19.3, "mean_absolute_difference_in_changes_between_members_as_percent_of_their_mean_size": 14.3}, "HSE06 against r²SCAN+rVV10": {"on_each_member's_sign": {"agree": 3, "disagree": 0}, "on_each_pair's_order": {"agree": 2, "disagree": 0, "too_close_to_tell": 1}, "mean_difference": 0.673, "mean_absolute_difference_as_percent_of_the_mean_size": 36.8, "mean_absolute_difference_in_changes_between_members_as_percent_of_their_mean_size": 17.9}}}, {"quantity": "the barrier to uniform reversal by the tetragonal structure, in meV per formula unit", "methods_and_checks": ["DFT, from structures that the learned potential PET-MAD proposed. Each semilocal functional has its own relaxations, and any other method is a single point on those of r²SCAN+rVV10. A barrier is its top over the starting state, so it leaves out the larger climb from any lower structure on the way. Barriers have no measured values. The nearest checks against measurements follow, for r²SCAN+rVV10. The steepest slope of a uniform reversal's energy against its polarisation, on the route where it's least, against the coercive fields along c of (111) HfO2 films with Ce, Y or Zr: 7.7 times as large on 5 values (mark 50%). This missed our marks. Films switch by nuclei and moving walls."], "members": [{"member": "Hf0.5Zr0.5O2", "r²SCAN+rVV10": 52.3, "r²SCAN": 51.4, "PBEsol": 49.9, "LDA": 47.6, "HSE06": 48.6}, {"member": "HfO2", "note": "Its own record lists a doubt. In PBEsol the band by the tetragonal structure settled on another way than in r²SCAN+rVV10, so its top (71.7 meV per formula unit) isn't counted as this route's barrier.", "r²SCAN+rVV10": 74.0, "r²SCAN": 73.3, "LDA": 69.1, "HSE06": 67.9}, {"member": "ZrO2", "r²SCAN+rVV10": 38.4, "r²SCAN": 37.6, "PBEsol": 37.4, "LDA": 35.1, "HSE06": 37.0}], "agreement": {"margin": 2.0, "all methods": {"on_each_member's_sign": {"agree": 3, "disagree": 0}, "on_each_pair's_order": {"agree": 3, "disagree": 0}}, "r²SCAN against r²SCAN+rVV10": {"on_each_member's_sign": {"agree": 3, "disagree": 0}, "on_each_pair's_order": {"agree": 3, "disagree": 0}, "mean_difference": -0.8, "mean_absolute_difference_as_percent_of_the_mean_size": 1.5, "mean_absolute_difference_in_changes_between_members_as_percent_of_their_mean_size": 0.6}, "LDA against r²SCAN+rVV10": {"on_each_member's_sign": {"agree": 3, "disagree": 0}, "on_each_pair's_order": {"agree": 3, "disagree": 0}, "mean_difference": -4.3, "mean_absolute_difference_as_percent_of_the_mean_size": 7.8, "mean_absolute_difference_in_changes_between_members_as_percent_of_their_mean_size": 4.5}, "HSE06 against r²SCAN+rVV10": {"on_each_member's_sign": {"agree": 3, "disagree": 0}, "on_each_pair's_order": {"agree": 3, "disagree": 0}, "mean_difference": -3.73, "mean_absolute_difference_as_percent_of_the_mean_size": 6.8, "mean_absolute_difference_in_changes_between_members_as_percent_of_their_mean_size": 13.2}, "PBEsol against r²SCAN+rVV10": {"on_each_member's_sign": {"agree": 2, "disagree": 0}, "on_each_pair's_order": {"agree": 1, "disagree": 0}, "mean_difference": -1.7, "mean_absolute_difference_as_percent_of_the_mean_size": 3.7, "mean_absolute_difference_in_changes_between_members_as_percent_of_their_mean_size": 10.1}}}, {"quantity": "the barrier to uniform reversal across the cation planes, in meV per formula unit", "methods_and_checks": ["DFT, from structures that the learned potential PET-MAD proposed. Each semilocal functional has its own relaxations, and any other method is a single point on those of r²SCAN+rVV10. A barrier is its top over the starting state, so it leaves out the larger climb from any lower structure on the way. Barriers have no measured values. The nearest checks against measurements follow, for r²SCAN+rVV10. The steepest slope of a uniform reversal's energy against its polarisation, on the route where it's least, against the coercive fields along c of (111) HfO2 films with Ce, Y or Zr: 7.7 times as large on 5 values (mark 50%). This missed our marks. Films switch by nuclei and moving walls."], "members": [{"member": "Hf0.5Zr0.5O2", "r²SCAN+rVV10": 141.8, "r²SCAN": 153.6, "PBEsol": 142.7, "LDA": 139.3, "HSE06": 170.1}, {"member": "HfO2", "r²SCAN+rVV10": 158.8, "r²SCAN": 171.4, "PBEsol": 158.1, "LDA": 153.0, "HSE06": 187.3}, {"member": "ZrO2", "r²SCAN+rVV10": 121.9, "r²SCAN": 134.1, "PBEsol": 124.8, "LDA": 119.7, "HSE06": 154.0}], "agreement": {"margin": 2.0, "all methods": {"on_each_member's_sign": {"agree": 3, "disagree": 0}, "on_each_pair's_order": {"agree": 3, "disagree": 0}}, "r²SCAN against r²SCAN+rVV10": {"on_each_member's_sign": {"agree": 3, "disagree": 0}, "on_each_pair's_order": {"agree": 3, "disagree": 0}, "mean_difference": 12.2, "mean_absolute_difference_as_percent_of_the_mean_size": 8.7, "mean_absolute_difference_in_changes_between_members_as_percent_of_their_mean_size": 2.2}, "PBEsol against r²SCAN+rVV10": {"on_each_member's_sign": {"agree": 3, "disagree": 0}, "on_each_pair's_order": {"agree": 3, "disagree": 0}, "mean_difference": 1.03, "mean_absolute_difference_as_percent_of_the_mean_size": 1.1, "mean_absolute_difference_in_changes_between_members_as_percent_of_their_mean_size": 9.8}, "LDA against r²SCAN+rVV10": {"on_each_member's_sign": {"agree": 3, "disagree": 0}, "on_each_pair's_order": {"agree": 3, "disagree": 0}, "mean_difference": -3.5, "mean_absolute_difference_as_percent_of_the_mean_size": 2.5, "mean_absolute_difference_in_changes_between_members_as_percent_of_their_mean_size": 9.8}, "HSE06 against r²SCAN+rVV10": {"on_each_member's_sign": {"agree": 3, "disagree": 0}, "on_each_pair's_order": {"agree": 3, "disagree": 0}, "mean_difference": 29.6, "mean_absolute_difference_as_percent_of_the_mean_size": 21.0, "mean_absolute_difference_in_changes_between_members_as_percent_of_their_mean_size": 10.3}}}, {"quantity": "the barrier on the lowest free path found, in meV per formula unit", "methods_and_checks": ["DFT, from structures that the learned potential PET-MAD proposed. Each semilocal functional has its own relaxations, and any other method is a single point on those of r²SCAN+rVV10. A barrier is its top over the starting state, so it leaves out the larger climb from any lower structure on the way. On a free path the rows of atoms needn't reverse in step, so its barrier depends on the cell's size. The main method is r²SCAN+rVV10. The other methods have only the saddle that is highest in the main one. Barriers have no measured values. The nearest checks against measurements follow, for r²SCAN+rVV10. The steepest slope of a uniform reversal's energy against its polarisation, on the route where it's least, against the coercive fields along c of (111) HfO2 films with Ce, Y or Zr: 7.7 times as large on 5 values (mark 50%). This missed our marks. Films switch by nuclei and moving walls."], "members": [{"member": "Hf0.5Zr0.5O2", "note": "No value, for a reason that its own record gives."}, {"member": "HfO2", "note": "Its own record lists a doubt. ", "r²SCAN+rVV10": 55.5, "r²SCAN": 59.8, "PBEsol": 54.2, "LDA": 53.6, "HSE06": 65.5}, {"member": "ZrO2", "note": "Its own record lists a doubt. ", "r²SCAN+rVV10": 34.8, "r²SCAN": 34.9, "PBEsol": 33.7, "LDA": 29.8, "HSE06": 34.6}], "agreement": {"margin": 2.0, "all methods": {"on_each_member's_sign": {"agree": 2, "disagree": 0}, "on_each_pair's_order": {"agree": 1, "disagree": 0}}, "r²SCAN against r²SCAN+rVV10": {"on_each_member's_sign": {"agree": 2, "disagree": 0}, "on_each_pair's_order": {"agree": 1, "disagree": 0}, "mean_difference": 2.2, "mean_absolute_difference_as_percent_of_the_mean_size": 4.9, "mean_absolute_difference_in_changes_between_members_as_percent_of_their_mean_size": 20.3}, "PBEsol against r²SCAN+rVV10": {"on_each_member's_sign": {"agree": 2, "disagree": 0}, "on_each_pair's_order": {"agree": 1, "disagree": 0}, "mean_difference": -1.2, "mean_absolute_difference_as_percent_of_the_mean_size": 2.7, "mean_absolute_difference_in_changes_between_members_as_percent_of_their_mean_size": 1.0}, "LDA against r²SCAN+rVV10": {"on_each_member's_sign": {"agree": 2, "disagree": 0}, "on_each_pair's_order": {"agree": 1, "disagree": 0}, "mean_difference": -3.45, "mean_absolute_difference_as_percent_of_the_mean_size": 7.6, "mean_absolute_difference_in_changes_between_members_as_percent_of_their_mean_size": 15.0}, "HSE06 against r²SCAN+rVV10": {"on_each_member's_sign": {"agree": 2, "disagree": 0}, "on_each_pair's_order": {"agree": 1, "disagree": 0}, "mean_difference": 4.9, "mean_absolute_difference_as_percent_of_the_mean_size": 11.3, "mean_absolute_difference_in_changes_between_members_as_percent_of_their_mean_size": 49.3}}}, {"quantity": "the polarisation that reverses by the tetragonal structure, in μC/cm²", "methods_and_checks": ["DFT, from structures that the learned potential PET-MAD proposed. Each semilocal functional has its own relaxations, and any other method is a single point on those of r²SCAN+rVV10. The nearest checks against measurements follow, for r²SCAN+rVV10. The polarisation by the tetragonal route, against spontaneous ones inferred from Y-doped HfO2 films: 12% off on 3 values (mark 20%). This met our marks. That polarisation, against √3 times the remanent one of (111) HfO2 films with Ce, Y or Zr: 2.1 times as large on 5 values (mark 20%); the changes are 46% off; 2 of 2 go the right way. This missed our marks. A remanent value counts only the part of a film that is polar and switches."], "members": [{"member": "Hf0.5Zr0.5O2", "r²SCAN+rVV10": 50.0, "r²SCAN": 48.3, "PBEsol": 50.7, "LDA": 52.6}, {"member": "HfO2", "r²SCAN+rVV10": 50.2, "r²SCAN": 48.4, "PBEsol": 50.6, "LDA": 52.9}, {"member": "ZrO2", "r²SCAN+rVV10": 49.4, "r²SCAN": 47.5, "PBEsol": 50.3, "LDA": 52.1}], "agreement": {"margin": 0.3, "all methods": {"on_each_member's_sign": {"agree": 3, "disagree": 0}, "on_each_pair's_order": {"agree": 1, "disagree": 0, "too_close_to_tell": 2}}, "r²SCAN against r²SCAN+rVV10": {"on_each_member's_sign": {"agree": 3, "disagree": 0}, "on_each_pair's_order": {"agree": 2, "disagree": 0, "too_close_to_tell": 1}, "mean_difference": -1.8, "mean_absolute_difference_as_percent_of_the_mean_size": 3.6, "mean_absolute_difference_in_changes_between_members_as_percent_of_their_mean_size": 25.0}, "PBEsol against r²SCAN+rVV10": {"on_each_member's_sign": {"agree": 3, "disagree": 0}, "on_each_pair's_order": {"agree": 1, "disagree": 0, "too_close_to_tell": 2}, "mean_difference": 0.667, "mean_absolute_difference_as_percent_of_the_mean_size": 1.3, "mean_absolute_difference_in_changes_between_members_as_percent_of_their_mean_size": 62.5}, "LDA against r²SCAN+rVV10": {"on_each_member's_sign": {"agree": 3, "disagree": 0}, "on_each_pair's_order": {"agree": 2, "disagree": 0, "too_close_to_tell": 1}, "mean_difference": 2.67, "mean_absolute_difference_as_percent_of_the_mean_size": 5.3, "mean_absolute_difference_in_changes_between_members_as_percent_of_their_mean_size": 12.5}}}, {"quantity": "the polarisation that reverses across the cation planes, in μC/cm²", "methods_and_checks": ["DFT, from structures that the learned potential PET-MAD proposed. Each semilocal functional has its own relaxations, and any other method is a single point on those of r²SCAN+rVV10. The nearest checks against measurements follow, for r²SCAN+rVV10. The polarisation by the tetragonal route, against spontaneous ones inferred from Y-doped HfO2 films: 12% off on 3 values (mark 20%). This met our marks. That polarisation, against √3 times the remanent one of (111) HfO2 films with Ce, Y or Zr: 2.1 times as large on 5 values (mark 20%); the changes are 46% off; 2 of 2 go the right way. This missed our marks. A remanent value counts only the part of a film that is polar and switches."], "members": [{"member": "Hf0.5Zr0.5O2", "r²SCAN+rVV10": 66.5, "r²SCAN": 67.8, "PBEsol": 66.3, "LDA": 66.3}, {"member": "HfO2", "r²SCAN+rVV10": 66.7, "r²SCAN": 68.0, "PBEsol": 66.4, "LDA": 66.2}, {"member": "ZrO2", "r²SCAN+rVV10": 65.5, "r²SCAN": 66.9, "PBEsol": 65.3, "LDA": 65.3}], "agreement": {"margin": 0.3, "all methods": {"on_each_member's_sign": {"agree": 3, "disagree": 0}, "on_each_pair's_order": {"agree": 2, "disagree": 0, "too_close_to_tell": 1}}, "r²SCAN against r²SCAN+rVV10": {"on_each_member's_sign": {"agree": 3, "disagree": 0}, "on_each_pair's_order": {"agree": 2, "disagree": 0, "too_close_to_tell": 1}, "mean_difference": 1.33, "mean_absolute_difference_as_percent_of_the_mean_size": 2.0, "mean_absolute_difference_in_changes_between_members_as_percent_of_their_mean_size": 8.3}, "PBEsol against r²SCAN+rVV10": {"on_each_member's_sign": {"agree": 3, "disagree": 0}, "on_each_pair's_order": {"agree": 2, "disagree": 0, "too_close_to_tell": 1}, "mean_difference": -0.233, "mean_absolute_difference_as_percent_of_the_mean_size": 0.4, "mean_absolute_difference_in_changes_between_members_as_percent_of_their_mean_size": 8.3}, "LDA against r²SCAN+rVV10": {"on_each_member's_sign": {"agree": 3, "disagree": 0}, "on_each_pair's_order": {"agree": 2, "disagree": 0, "too_close_to_tell": 1}, "mean_difference": -0.3, "mean_absolute_difference_as_percent_of_the_mean_size": 0.5, "mean_absolute_difference_in_changes_between_members_as_percent_of_their_mean_size": 25.0}}}]}